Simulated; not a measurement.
{"formula": "Rb2LiIrH6", "space_group": "P-3m1", "property": "band gap", "method": {"name": "HSE06, without phonons or spin–orbit coupling, but for the values that name the coupling", "program": "dft", "known_error": "In our tests on nine compounds of Pd, Pt or Ir without moments, none an oxide, fluoride or chloride, HSE06 missed the measured gap by 0.3 eV on average, either way."}, "notes": ["If this gap lies between the filled and the empty d levels of Ir, excitations within that shell can absorb light far below it.", "The change that spin–orbit coupling makes to the gap is from HSE06 made self-consistent with it."], "values": {"band_gap_eV": 4.74, "gap_type": "indirect", "valence_top_at": "Γ", "conduction_bottom_at": "L", "least_direct_gap_eV": 4.82, "least_direct_gap_at": "L", "band_gap_with_spin_orbit_eV": 4.41, "least_direct_gap_with_spin_orbit_eV": 4.52}, "structure": {"cell": {"a": 5.97, "c": 4.928}, "sites": [["Rb", "2d", "1/3", "2/3", 0.2626], ["Li", "1a", 0, 0, 0], ["Ir", "1b", 0, 0, 0.5], ["H", "6i", 0.1327, 0.8673, 0.6975]], "relaxed_in": "r²SCAN", "starting_structure": "a calculated one from the Alexandria database"}, "ground_state": {"method": "r²SCAN", "program": "dft", "energy_above_hull_meV_per_atom": 0, "band_gap_eV": 3.78, "band_gap_with_spin_orbit_eV": 3.48, "magnetic_order": "none"}, "run_times": {"this_property": ["HSE06 single point (10 atoms, 48 k-points): 6 s on 16 vCPUs (AMD EPYC).", "HSE06 single point with band energies (10 atoms, 36 k-points, bands at 1 k-point): 7 s on 16 vCPUs (AMD EPYC).", "HSE06+SOC single point with band energies (10 atoms, 36 k-points, bands at 1 k-point): 23 s on 16 vCPUs (AMD EPYC).", "Together these used 9.6 vCPU-minutes."]}}